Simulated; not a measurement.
{"formula": "NdCuO2", "space_group": "R-3m", "property": "infrared spectrum", "method": {"name": "r²SCAN, from the harmonic vibrations at Γ and the Born charges", "program": "our DFT code", "known_error": "In our tests of r²SCAN on 200 measured infrared and Raman lines of 41 crystals, half of the frequencies were within 1.6% and nine in ten within 7%, soft ones worst, but no intensity was compared with a measurement; none of those tests used our PAW files with 4f in the core."}, "notes": ["By symmetry, the optical modes are A1g + Eg, seen in Raman spectra alone; and 2A2u + 2Eu, seen in infrared spectra alone.", "Only a few kinds of bond are examined in naming a mode's motion, so it may also stretch others.", "The lines are at their harmonic, transverse frequencies. Stability away from Γ wasn't calculated. Intensities are areas, averaged over directions and for a mole of the formula as it's written. A relative one has the largest as 100, and is null where symmetry forbids the line. Brackets give the direction of the field that is absorbed. Only the main shares of the kinetic energy are given.", "The remaining notes are on the crystal's structure and ground state.", "Nd is calculated as trivalent, with its 4f electrons held in the core, so their moment and levels are left out. Its PAW file is pslibrary's, regenerated with an added f projector that was set by agreement with VASP.", "r²SCAN binds monovalent Cu in oxides too weakly against divalent Cu and the metal, by about 0.1 eV for each Cu atom in our test against measurement. So it makes Cu₂O unstable against CuO and Cu, though the real one is stable.", "r²SCAN puts Cu's and Ag's filled d levels too high, so such a compound's gap is typically 0.8 to 1.5 eV too narrow, and can close."], "structure": {"cell": {"a": 3.746, "c": 17.009}, "sites": [["Nd", "3a", 0, 0, 0], ["Cu", "3b", 0, 0, 0.5], ["O", "6c", 0, 0, 0.3943]], "relaxed_in": "r²SCAN", "starting_structure": "a measured one from the Crystallography Open Database"}, "values": {"infrared_active_lines": 4, "strongest_line_cm-1": 296, "its_intensity_km_per_mol": 1267, "total_intensity_km_per_mol": 2184, "highest_polar_longitudinal_frequency_cm-1": 710, "lines": [{"frequency_cm-1": 114, "symmetry": "Eu (⊥ c)", "relative_intensity": 9, "raman_active": false, "kinetic_energy": "Cu 69%, Nd 31%"}, {"frequency_cm-1": 201, "symmetry": "A2u (∥ c)", "relative_intensity": 13, "raman_active": false, "kinetic_energy": "Cu 44%, Nd 40%, O 16%", "motion": "shifts CuO₂ groups"}, {"frequency_cm-1": 296, "symmetry": "Eu (⊥ c)", "relative_intensity": 100, "raman_active": false, "kinetic_energy": "O 87%", "motion": "bends CuO₂ groups"}, {"frequency_cm-1": 357, "symmetry": "Eg", "relative_intensity": null, "raman_active": true, "kinetic_energy": "O 100%", "motion": "turns CuO₂ groups"}, {"frequency_cm-1": 620, "symmetry": "A2u (∥ c)", "relative_intensity": 51, "raman_active": false, "kinetic_energy": "O 71%, Cu 29%", "motion": "stretches Cu–O antisymmetrically"}, {"frequency_cm-1": 667, "symmetry": "A1g", "relative_intensity": null, "raman_active": true, "kinetic_energy": "O 100%", "motion": "stretches Cu–O symmetrically"}]}, "ground_state": {"method": "r²SCAN", "program": "our DFT code", "energy_above_hull_meV_per_atom": 38, "magnetic_order_without_4f_moments": "none"}, "notes_on_the_results": {"notes": ["The Born charges, as means over directions and each element's atoms, are 4.17 for Nd, 0.26 for Cu and −2.21 for O. A line's dipole needn't follow from the mean Born charges, since their principal values run from −0.29 to 1.35 for Cu."]}, "run_times": {"this_property": ["Our DFT code, r²SCAN DFPT Γ-point phonons, permittivity and Born charges with their ground state (4 atoms, 196 k-points, 256-point k-mesh for the field's response in a reduced basis, 1,944-point k-mesh for the sum of the electric susceptibility): 3.0 min on 4 vCPUs (AMD EPYC)."]}}